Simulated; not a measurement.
{"series": "Ions by the loss of O from Te(O)X, in the gas", "what_changes": "the ligand X", "about": "These values are gathered from the members' own records, and the series may have further members that aren't given here. A pair of members is compared in the methods that have both. The methods disagree on it if two put it in opposite orders, each by more than any stated margin, and it's otherwise too close to tell if one is within that margin. Signs are counted likewise. A percentage is null where the mean size is within the margin. Agreement between methods doesn't show that they're right.", "quantities": [{"quantity": "the threshold at 0 K of dissociative attachment, with the electron on what is lost, in eV", "methods_and_checks": ["A threshold is the least energy that an electron has to bring for the parts at rest, with no barrier or resonance calculated, and a negative one means that the step gives out energy. Single points in PySCF, in a triple-zeta basis with diffuse functions (quadruple zeta for CCSD(T)), on ωB97X-D3(BJ) structures, with a shared spin–orbit shift and, unless the value is vertical, zero-point energy. A member may never have been made. Each ion has the lowest form that any start reached. Other isomers weren't searched for, and may lie lower. Thresholds of attachment aren't checked against measurements."], "members": [{"member": "e⁻ + TeOF → TeF + O⁻ (X = F)", "ωB97M-V": 2.29, "PBE0-D3(BJ)": 2.49, "r²SCAN-D4": 2.66, "B2GP-PLYP-D3(BJ)": 2.48, "CCSD(T)": 2.54}, {"member": "e⁻ + TeOCl → TeCl + O⁻ (X = Cl)", "ωB97M-V": 1.99, "PBE0-D3(BJ)": 2.2, "r²SCAN-D4": 2.37, "B2GP-PLYP-D3(BJ)": 2.17, "CCSD(T)": 2.24}, {"member": "e⁻ + TeOBr → TeBr + O⁻ (X = Br)", "ωB97M-V": 1.91, "PBE0-D3(BJ)": 2.12, "r²SCAN-D4": 2.3, "B2GP-PLYP-D3(BJ)": 2.09, "CCSD(T)": 2.16}, {"member": "e⁻ + TeO(OH) → Te(OH) + O⁻ (X = OH, hydroxo)", "ωB97M-V": 2.22, "PBE0-D3(BJ)": 2.4, "r²SCAN-D4": 2.54, "B2GP-PLYP-D3(BJ)": 2.42, "CCSD(T)": 2.46}], "agreement": {"margin": 0.05, "all methods": {"on_each_member's_sign": {"agree": 4, "disagree": 0}, "on_each_pair's_order": {"agree": 6, "disagree": 0}}, "PBE0-D3(BJ) against ωB97M-V": {"on_each_member's_sign": {"agree": 4, "disagree": 0}, "on_each_pair's_order": {"agree": 6, "disagree": 0}, "mean_difference": 0.2, "mean_absolute_difference_as_percent_of_the_mean_size": 9.5, "mean_absolute_difference_in_changes_between_members_as_percent_of_their_mean_size": 7.3}, "r²SCAN-D4 against ωB97M-V": {"on_each_member's_sign": {"agree": 4, "disagree": 0}, "on_each_pair's_order": {"agree": 6, "disagree": 0}, "mean_difference": 0.365, "mean_absolute_difference_as_percent_of_the_mean_size": 17.4, "mean_absolute_difference_in_changes_between_members_as_percent_of_their_mean_size": 16.1}, "B2GP-PLYP-D3(BJ) against ωB97M-V": {"on_each_member's_sign": {"agree": 4, "disagree": 0}, "on_each_pair's_order": {"agree": 6, "disagree": 0}, "mean_difference": 0.187, "mean_absolute_difference_as_percent_of_the_mean_size": 8.9, "mean_absolute_difference_in_changes_between_members_as_percent_of_their_mean_size": 5.1}, "CCSD(T) against ωB97M-V": {"on_each_member's_sign": {"agree": 4, "disagree": 0}, "on_each_pair's_order": {"agree": 6, "disagree": 0}, "mean_difference": 0.248, "mean_absolute_difference_as_percent_of_the_mean_size": 11.8, "mean_absolute_difference_in_changes_between_members_as_percent_of_their_mean_size": 2.2}}}, {"quantity": "the threshold at 0 K of dissociative ionisation, in eV", "methods_and_checks": ["A threshold is the least energy that an electron has to bring for the parts at rest, with no barrier or resonance calculated, and a negative one means that the step gives out energy. Single points in PySCF, in a triple-zeta basis with diffuse functions (quadruple zeta for CCSD(T)), on ωB97X-D3(BJ) structures, with a shared spin–orbit shift and, unless the value is vertical, zero-point energy. A member may never have been made. Each ion has the lowest form that any start reached. Other isomers weren't searched for, and may lie lower. The check that follows covers only the members that are marked as within it. On 16 measured thresholds of dissociative ionisation (of halomethanes, three hydrides and three carbonyls), ωB97M-V is off by a mean of 0.25 eV (2.1%), which passes the limit of 3% that was set beforehand, as do its trends."], "members": [{"member": "e⁻ + TeOF → TeF⁺ + O + 2 e⁻ (X = F)", "ωB97M-V": 12.94, "PBE0-D3(BJ)": 13.0, "r²SCAN-D4": 13.25, "B2GP-PLYP-D3(BJ)": 12.96, "CCSD(T)": 13.05}, {"member": "e⁻ + TeOCl → TeCl⁺ + O + 2 e⁻ (X = Cl)", "ωB97M-V": 12.35, "PBE0-D3(BJ)": 12.4, "r²SCAN-D4": 12.64, "B2GP-PLYP-D3(BJ)": 12.36, "CCSD(T)": 12.48}, {"member": "e⁻ + TeOBr → TeBr⁺ + O + 2 e⁻ (X = Br)", "ωB97M-V": 12.11, "PBE0-D3(BJ)": 12.14, "r²SCAN-D4": 12.39, "B2GP-PLYP-D3(BJ)": 12.09, "CCSD(T)": 12.23}, {"member": "e⁻ + TeO(OH) → Te(OH)⁺ + O + 2 e⁻ (X = OH, hydroxo)", "ωB97M-V": 12.31, "PBE0-D3(BJ)": 12.34, "r²SCAN-D4": 12.58, "B2GP-PLYP-D3(BJ)": 12.33, "CCSD(T)": 12.43}], "agreement": {"margin": 0.05, "all methods": {"on_each_member's_sign": {"agree": 4, "disagree": 0}, "on_each_pair's_order": {"agree": 5, "disagree": 0, "too_close_to_tell": 1}}, "PBE0-D3(BJ) against ωB97M-V": {"on_each_member's_sign": {"agree": 4, "disagree": 0}, "on_each_pair's_order": {"agree": 5, "disagree": 0, "too_close_to_tell": 1}, "mean_difference": 0.0425, "mean_absolute_difference_as_percent_of_the_mean_size": 0.3, "mean_absolute_difference_in_changes_between_members_as_percent_of_their_mean_size": 4.3}, "r²SCAN-D4 against ωB97M-V": {"on_each_member's_sign": {"agree": 4, "disagree": 0}, "on_each_pair's_order": {"agree": 5, "disagree": 0, "too_close_to_tell": 1}, "mean_difference": 0.288, "mean_absolute_difference_as_percent_of_the_mean_size": 2.3, "mean_absolute_difference_in_changes_between_members_as_percent_of_their_mean_size": 5.1}, "B2GP-PLYP-D3(BJ) against ωB97M-V": {"on_each_member's_sign": {"agree": 4, "disagree": 0}, "on_each_pair's_order": {"agree": 5, "disagree": 0, "too_close_to_tell": 1}, "mean_difference": 0.0075, "mean_absolute_difference_as_percent_of_the_mean_size": 0.1, "mean_absolute_difference_in_changes_between_members_as_percent_of_their_mean_size": 5.1}, "CCSD(T) against ωB97M-V": {"on_each_member's_sign": {"agree": 4, "disagree": 0}, "on_each_pair's_order": {"agree": 5, "disagree": 0, "too_close_to_tell": 1}, "mean_difference": 0.12, "mean_absolute_difference_as_percent_of_the_mean_size": 1.0, "mean_absolute_difference_in_changes_between_members_as_percent_of_their_mean_size": 2.4}}}, {"quantity": "the threshold at 0 K of dissociative attachment, with the electron on what remains, in eV", "methods_and_checks": ["A threshold is the least energy that an electron has to bring for the parts at rest, with no barrier or resonance calculated, and a negative one means that the step gives out energy. Single points in PySCF, in a triple-zeta basis with diffuse functions (quadruple zeta for CCSD(T)), on ωB97X-D3(BJ) structures, with a shared spin–orbit shift and, unless the value is vertical, zero-point energy. A member may never have been made. Each ion has the lowest form that any start reached. Other isomers weren't searched for, and may lie lower. Thresholds of attachment aren't checked against measurements."], "members": [{"member": "e⁻ + TeOF → TeF⁻ + O (X = F)", "ωB97M-V": 1.64, "PBE0-D3(BJ)": 1.76, "r²SCAN-D4": 2.08, "B2GP-PLYP-D3(BJ)": 1.78, "CCSD(T)": 1.8}, {"member": "e⁻ + TeOCl → TeCl⁻ + O (X = Cl)", "ωB97M-V": 1.16, "PBE0-D3(BJ)": 1.3, "r²SCAN-D4": 1.62, "B2GP-PLYP-D3(BJ)": 1.28, "CCSD(T)": 1.31}, {"member": "e⁻ + TeOBr → TeBr⁻ + O (X = Br)", "ωB97M-V": 1.06, "PBE0-D3(BJ)": 1.21, "r²SCAN-D4": 1.54, "B2GP-PLYP-D3(BJ)": 1.18, "CCSD(T)": 1.2}, {"member": "e⁻ + TeO(OH) → Te(OH)⁻ + O (X = OH, hydroxo)", "ωB97M-V": 1.92, "PBE0-D3(BJ)": 2.02, "r²SCAN-D4": 2.31, "B2GP-PLYP-D3(BJ)": 2.05, "CCSD(T)": 2.04}], "agreement": {"margin": 0.05, "all methods": {"on_each_member's_sign": {"agree": 4, "disagree": 0}, "on_each_pair's_order": {"agree": 6, "disagree": 0}}, "PBE0-D3(BJ) against ωB97M-V": {"on_each_member's_sign": {"agree": 4, "disagree": 0}, "on_each_pair's_order": {"agree": 6, "disagree": 0}, "mean_difference": 0.128, "mean_absolute_difference_as_percent_of_the_mean_size": 8.8, "mean_absolute_difference_in_changes_between_members_as_percent_of_their_mean_size": 5.6}, "r²SCAN-D4 against ωB97M-V": {"on_each_member's_sign": {"agree": 4, "disagree": 0}, "on_each_pair's_order": {"agree": 6, "disagree": 0}, "mean_difference": 0.443, "mean_absolute_difference_as_percent_of_the_mean_size": 30.6, "mean_absolute_difference_in_changes_between_members_as_percent_of_their_mean_size": 9.5}, "B2GP-PLYP-D3(BJ) against ωB97M-V": {"on_each_member's_sign": {"agree": 4, "disagree": 0}, "on_each_pair's_order": {"agree": 6, "disagree": 0}, "mean_difference": 0.128, "mean_absolute_difference_as_percent_of_the_mean_size": 8.8, "mean_absolute_difference_in_changes_between_members_as_percent_of_their_mean_size": 2.3}, "CCSD(T) against ωB97M-V": {"on_each_member's_sign": {"agree": 4, "disagree": 0}, "on_each_pair's_order": {"agree": 6, "disagree": 0}, "mean_difference": 0.143, "mean_absolute_difference_as_percent_of_the_mean_size": 9.9, "mean_absolute_difference_in_changes_between_members_as_percent_of_their_mean_size": 4.2}}}]}